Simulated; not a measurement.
{"formula": "VCr3As4", "space_group": "P2/m", "property": "magnetocrystalline anisotropy and orbital moments", "method": {"name": "r²SCAN with spin–orbit coupling, in the projected form, by second variation, summed by tetrahedra, without the spins' canting", "program": "dft", "known_error": "On 20 ferromagnetic metals in our tests, given their measured structures and orders, it had the measured easy direction for 16 and the anisotropy constant within a factor of two for 10, but another order can reverse its sign. r²SCAN has no unique form for spins that can tilt. On 60 random magnets with small cells, in the DFT code but with smearing, older PAW data and coarser k-meshes, the spin–orbit part in its multicollinear form, which we trust less, differed from the projected form's by a median of 21%, and had the other sign for 6."}, "notes": ["These values belong to the calculated collinear order, which may well not be the real one, and another order would have others.", "The anisotropy is for 0 K, and includes the dipolar energy. We haven't tested the orbital moments against measurements.", "The remaining notes are on the crystal's structure and ground state.", "r²SCAN puts the magnetic metals Cr, Fe and Co too low in energy beside many of their compounds, so one that has been made can seem unstable, most of all where that element is among its competing phases.", "r²SCAN can give a metal moments that are too large, or that the real one lacks, and can choose the wrong order.", "r²SCAN's large moments on Cr made several metals' volumes over 5% too large in our tests."], "caution": "Some of these results are doubtful; see the notes after them.", "structure": {"cell": {"a": 5.512, "b": 3.714, "c": 6.545, "beta": 90.02}, "sites": [["V", "1a", 0, 0, 0], ["Cr", "1d", 0.5, 0, 0], ["Cr", "1f", 0, 0.5, 0.5], ["Cr", "1h", 0.5, 0.5, 0.5], ["As", "2m", 0.2522, 0, 0.6671], ["As", "2n", 0.2566, 0.5, 0.1703]], "relaxed_in": "r²SCAN", "starting_structure": "a calculated one from the Materials Project"}, "values": {"anisotropy_constant_MJ_per_m3": 0.042, "anisotropy_energy_meV_per_magnetic_atom": 0.0089, "easy_axis": "[0.53 0 1]", "hard_axis": "[1 0 −0.38]", "direction_is_clear_of_the_k_point_error": false, "spin_magnetisation_T": 0.05, "orbital_moments_μB": {"spins along [0.53 0 1]": {"V": -0.033, "Cr1": -0.004, "Cr3": -0.006, "Cr2": -0.006}, "spins along b": {"V": -0.026, "Cr1": -0.006, "Cr3": -0.006, "Cr2": -0.006}}}, "ground_state": {"method": "r²SCAN", "program": "dft", "energy_above_hull_meV_per_atom": 13, "magnetic_order": "ferrimagnetic"}, "notes_on_the_results": {"notes": ["In the calculated order, spins are opposed in all of the Cr1–V pairs at 2.76 Å and in all of the Cr2–Cr3 pairs at 2.76 Å. An element's sites are numbered as they come in the structure. The real crystal's pattern can be another.", "Spin–orbit coupling is added to the collinear state by second variation. In r²SCAN the spin moments within atomic spheres are V −1.90, Cr1 2.72, Cr3 2.72, Cr2 −2.87 μB. The magnetic atoms are taken to be those of V, Cr1, Cr3 and Cr2.", "The easiest direction comes out as [0.53 0 1]. Spins along b cost 0.0089 meV per magnetic atom more, and along [1 0 −0.38], the hardest, 0.0681. The barrier between the first two is K = 0.042 MJ/m³, to within about 0.027 from the k-points and how they are summed. K is too near its error, so which direction is easier isn't settled.", "In meV per magnetic atom, the energy along b less that along [0.53 0 1] is made of +0.0179 from spin–orbit coupling in second variation with smearing, +0.0060 from removing the smearing and −0.0150 from the dipolar fields between the atoms (without a sample's shape). Half the change in each element's spin–orbit energy is V +0.0168, Cr −0.0028, As +0.0036. That splits what two elements cause together equally between them, and would add up to the first part if second order were exact.", "Orbital moments are means over a site's atoms, projected on orthogonalised (Löwdin) atomic orbitals, in second variation, and positive where parallel to the atom's spin.", "The anisotropy field 2|K|/M would be 2.12 T and the hardness 4.58, but no field, magnetic hardness or energy product is given as a value, since K's sign isn't settled.", "The dipolar part is summed over the spin density of the run without spin–orbit coupling. It leaves out each atom's field on itself, taking an atom to be all the points that lie nearest to it. With touching spheres as the atoms, it would be −0.0152 meV per magnetic atom, in place of −0.0150.", "In its projected form, r²SCAN sees the spin density only along the direction that is being tested, so a tilt of the spins away from that direction has no exchange field. Symmetry lets the spins cant when they lie along some of these directions. The projected form leaves out the energy of that canting, which can exceed the whole anisotropy, and reverse its sign.", "The finest k-mesh has 2,400 points. The directions' energies are summed on it by tetrahedra, which have no smearing but converge more slowly with the k-mesh. The density, the spin and orbital moments and the elements' shares have a Gaussian smearing of 0.1 eV. The PAW data and the cutoff, of 528 eV, are the defaults of the DFT code.", "The remaining notes are on the crystal's structure and ground state.", "The crystal's relaxation began in space group Pm with 8 atoms in the primitive cell, and ended within 0.03 Å of the higher symmetry of space group P2/m."]}, "run_times": {"this_property": ["r²SCAN single point (8 atoms, 300 k-points, spin-polarised): 61 s on 4 vCPUs (Intel Xeon).", "NumPy and SciPy, dipolar sum over the spin density: 7 s on 4 vCPUs (Intel Xeon).", "r²SCAN single point with force-theorem magnetic anisotropy, continued from the converged state (8 atoms, 300 k-points, 2,400-point k-mesh for the non-self-consistent bands, spin-polarised): 9.6 min on 4 vCPUs (Intel Xeon).", "Together these used 43 vCPU-minutes."]}}